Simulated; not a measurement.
{"what": "The passage of one Ti atom through monolayer 1T-ZrS₂ with one S vacancy in the upper face.", "series": ["Metals through monolayer 1T-ZrS₂ with one S vacancy in the upper face (the metal changes)", "Ti through openings in monolayer 1T-ZrS₂ (the opening changes)", "Ti through sheets with one chalcogen vacancy in the upper face (the sheet changes)"], "method": "Plane-wave PAW DFT in our DFT code, with a smooth cutoff about 360 eV, Gaussian smearing of 0.01 eV, a dipole correction and a search for lower electronic states at each minimum and top. Structures, and every value that names no other method, are from r²SCAN+rVV10 on Γ alone, at its own lattice constant. The values of HSE06+rVV10, rev-vdW-DF2, RPBE are single points at those structures, and not their own minima or saddles. HSE06's rVV10 has our DFT code's own fitted damping. RPBE has no dispersion. Each value under energies includes the change that r²SCAN+rVV10 gave on a Γ-centred 3×3 k-mesh. The periodic cell is neutral, with one guest, and the sheet free-standing, with no substrate, metal film or field. Energies are static, with no zero-point or thermal terms, and with collinear spin and no spin–orbit coupling.", "search": "The learned potential PET-MAD-S 1.6 proposed the structures: it dropped the atom on up to ten spots of each face (or of one, where they're alike) and put it at 16 random places in the sheet, all within 2.7 Å of the defect's middle, and relaxed 15 ways through, of which 2 had their minima relaxed in DFT. The minima and tops given here were then relaxed in r²SCAN+rVV10, with every atom free and the cell fixed, the tops by a climbing elastic band. The atom was also dropped into the widest channel in r²SCAN+rVV10 itself. The path is the lowest over all those hops, which may be joined through copies by symmetry. Hops that looked far lower than the highest weren't climbed. No path was tried on which the atom stays behind in place of one of the sheet's, so a lower route may exist.", "lab_check": "The barriers are unchecked, as we found no measured one for a metal's passage through a known opening. Against related measurements, mostly on supported sheets or bulk crystals, r²SCAN+rVV10 missed two of our marks. Taking a top under the free atom's energy plus 0.3 eV as passable, it gave 4 of 5 reported outcomes (3 of them inferred with DFT's help), but not the only one that was blocked, Au at bilayer silica. For K on graphene it gave a binding 46% (0.46 eV) stronger, and a height just over 7% lower, than those on graphite, against marks of 25% and 7%. It met our marks on 6 bond lengths in graphene's holes (1.2% off on average; 4 are EXAFS fits of N-doped carbon powders) and on adatoms' sites and magnetism (5 of 6 right, but not Co's site).", "known_errors": "The search can miss a lower path or minimum. A second one, with other random starts and twice the effort, moved 5 of 58 random cases' barriers by over 0.1 eV: one down by 0.4 eV (53%), and four up by 8 to 14%. Another learned potential led DFT to a barrier over 0.1 eV lower in 2 of 27 (by 4 to 5%), and to such a deeper minimum in 1 of 28 (by 7% of its binding). Cells about twice as large moved 10 barriers by 0.05 eV on average (1.5% of their mean, but 45% of the smallest), and their binding energies by up to 7%, though the cases that depend most on the k-mesh weren't among them. In 4 cases VASP, on the same structures, differed by up to 0.02 eV in the barrier (at most 8%) and up to 0.13 eV in the binding energy (29% of that one).", "definitions": "A minimum counts if the guest has pulled none of the sheet's atoms from its place and lies within 3.5 Å of the defect's axis, or else only where no other was found. A landing is the lowest such one that an atom dropped from that side relaxed into, which can lie within the sheet, or at which the proposed paths stopped at over 1.9 Å from the middle on that side, if the way from there has the same top. A barrier is the path's top over that landing, so it leaves out the energy to get away again afterwards. The binding energy is the free atom's and the empty sheet's, less that of the deepest minimum that counts, which needn't lie on the path. A height is over the sheet's middle plane, as that lies about the atom. The solid metal is hcp Ti.", "doubts": ["Some of these results are doubtful; see the notes after them."], "empty_sheet": {"cell": "Zr16S31", "unstrained_lattice_constant_A": 3.678, "faces_are_alike": false, "widest_straight_channel_radius_to_the_nuclei_A": 2.06, "cell_moment_muB": {"r²SCAN+rVV10": 0.0, "HSE06+rVV10": 0.0, "rev-vdW-DF2": 0.0, "RPBE": 0.0}, "highest_filled_and_lowest_empty_level_from_the_upper_vacuum_eV": {"r²SCAN+rVV10": [-5.3, -5.15], "HSE06+rVV10": [-5.33, -5.0]}, "about": "This is the lowest form that was found from starts near the plain cut. One whose atoms have hopped to other sites could be lower.", "largest_move_as_the_opening_relaxed_A": 0.44}, "free_atom_moment_muB": {"r²SCAN+rVV10": 4.0, "HSE06+rVV10": 2.0, "rev-vdW-DF2": 3.47, "RPBE": 3.67}, "outcome": "A trap lies on the path, out of which the atom has to climb about 1.9 eV in r²SCAN+rVV10, more than the barrier from above. On the way from below the atom meets a trap, out of which it has to climb about 2.1 eV in r²SCAN+rVV10, more than the barrier from that side.", "energies": {"barrier_from_above_eV": {"r²SCAN+rVV10": 1.22, "HSE06+rVV10": 1.21, "rev-vdW-DF2": 0.76, "RPBE": 0.76}, "barrier_from_below_eV": {"r²SCAN+rVV10": 2.0, "HSE06+rVV10": 1.93, "rev-vdW-DF2": 1.76, "RPBE": 1.68}, "binding_energy_eV": {"r²SCAN+rVV10": 4.77, "HSE06+rVV10": 4.55, "rev-vdW-DF2": 5.27, "RPBE": 4.63}, "top_over_the_free_atom_eV": {"r²SCAN+rVV10": -2.77, "HSE06+rVV10": -2.62, "rev-vdW-DF2": -3.51, "RPBE": -2.95}, "deepest_minimum_over_the_solid_metal_eV": {"r²SCAN+rVV10": 0.1}, "top_over_the_solid_metal_eV": {"r²SCAN+rVV10": 2.11}, "deepest_minimum_over_an_adatom_on_the_perfect_sheet_eV": {"r²SCAN+rVV10": -0.18, "HSE06+rVV10": -0.31, "rev-vdW-DF2": -0.1, "RPBE": -0.04}, "top_over_an_adatom_on_the_perfect_sheet_eV": {"r²SCAN+rVV10": 1.82, "HSE06+rVV10": 1.62, "rev-vdW-DF2": 1.66, "RPBE": 1.64}}, "agreement": {"barrier_from_above": "The 4 functionals span 0.46 eV (38% of r²SCAN+rVV10's value), and agree on the sign.", "binding_energy": "The 4 functionals span 0.72 eV (15% of r²SCAN+rVV10's value), and agree on the sign.", "top_over_the_free_atom": "The 4 functionals span 0.89 eV (32% of r²SCAN+rVV10's value), and agree on the sign."}, "landing_from_above": {"height_A": 2.2, "nearest_neighbours_A": {"S": [2.39, 2.39], "Zr": [3.03, 3.03, 3.33]}, "guest_hirshfeld_moment_muB": 1.69, "guest_bader_charge_e": 0.84, "largest_move_of_a_sheet_atom_A": 0.39, "cell_moment_muB": {"r²SCAN+rVV10": 2.0, "HSE06+rVV10": 2.0, "rev-vdW-DF2": 2.0, "RPBE": 2.0}, "highest_filled_and_lowest_empty_level_from_the_upper_vacuum_eV": {"r²SCAN+rVV10": [-4.9, -4.75], "HSE06+rVV10": [-4.95, -4.6]}}, "landing_from_below": {"height_A": -2.03, "nearest_neighbours_A": {"S": [2.31, 2.31, 2.31], "Zr": [2.97, 2.97, 2.97]}, "guest_hirshfeld_moment_muB": 0.0, "guest_bader_charge_e": 1.08, "largest_move_of_a_sheet_atom_A": 0.24, "cell_moment_muB": {"r²SCAN+rVV10": 0.0, "HSE06+rVV10": 0.0, "rev-vdW-DF2": 0.0, "RPBE": 0.0}, "highest_filled_and_lowest_empty_level_from_the_upper_vacuum_eV": {"r²SCAN+rVV10": [-5.7, -5.26], "HSE06+rVV10": [-5.87, -5.12]}}, "top_of_the_path": {"height_A": -0.54, "nearest_neighbours_A": {"S": [2.3, 2.35, 2.44, 2.54], "Zr": [2.89, 2.94, 3.04]}, "guest_hirshfeld_moment_muB": 0.65, "guest_bader_charge_e": 1.45, "sheet_bonds_opened": ["S–Zr from 2.61 to 4.32 Å", "S–Zr from 2.52 to 4.93 Å"], "sheet_bonds_made": ["S–Zr from 4.64 to 2.94 Å", "S–Zr from 4.25 to 2.64 Å"], "largest_move_of_a_sheet_atom_A": 1.82, "cell_moment_muB": {"r²SCAN+rVV10": 2.0, "HSE06+rVV10": 2.0, "rev-vdW-DF2": 2.0, "RPBE": 2.0}, "highest_filled_and_lowest_empty_level_from_the_upper_vacuum_eV": {"r²SCAN+rVV10": [-5.24, -5.04], "HSE06+rVV10": [-5.32, -4.9]}, "energy_of_bending_the_sheet_alone_eV": 3.83}, "lower_minimum_with_an_atom_of_the_sheet_out_of_its_place": {"under_the_deepest_that_counts_eV": 0.25, "height_A": -2.32, "from_the_axis_A": 0.02, "nearest_neighbours_A": {"S": [2.3, 2.32, 2.32], "Zr": [2.95, 3.06, 3.07]}, "sheet_bonds_opened": ["S–Zr from 2.57 to 4.71 Å", "S–Zr from 2.59 to 6.17 Å"], "sheet_bonds_made": ["S–Zr from 4.68 to 2.57 Å", "S–Zr from 6.06 to 2.61 Å"]}, "lower_minimum_away_from_the_opening": {"under_the_deepest_that_counts_eV": 0.25, "height_A": -2.32, "from_the_axis_A": 3.74, "nearest_neighbours_A": {"S": [2.3, 2.32, 2.32], "Zr": [2.95, 3.06, 3.07]}}, "path": {"about": "From above to below, in r²SCAN+rVV10, without the finer mesh. Energies count from the landing from above, and the images' include the smearing's entropy.", "steps": [{"minimum_eV": 0.0, "height_A": 2.2, "nearest_neighbours_A": {"S": [2.39, 2.39], "Zr": [3.03, 3.03, 3.33]}}, {"hop": "climbed", "top_eV": 0.22, "images_height_A": [2.2, 2.12, 1.78, 1.53, 1.35], "images_eV": [0.0, 0.09, 0.22, 0.12, 0.03], "images_cell_moment_muB": [2.0, 2.0, 2.0, 2.0, 2.0]}, {"minimum_eV": 0.03, "height_A": 1.35, "nearest_neighbours_A": {"S": [2.35, 2.35, 2.54], "Zr": [2.93, 2.93, 3.0]}}, {"hop": "climbed", "top_eV": 0.24, "images_height_A": [1.35, 1.36, 1.35, 1.36, 1.35], "images_eV": [0.03, 0.11, 0.24, 0.22, 0.18], "images_cell_moment_muB": [2.0, 2.0, 2.0, 2.0, 0.0]}, {"minimum_eV": 0.18, "height_A": 1.35, "nearest_neighbours_A": {"S": [2.34, 2.46, 2.63, 2.71], "Zr": [2.95, 3.08, 3.1]}}, {"hop": "climbed", "top_eV": 0.93, "images_height_A": [1.35, 1.28, 1.14, 0.63, 0.4, 0.53], "images_eV": [0.18, 0.46, 0.8, 0.93, 0.82, 0.71], "images_cell_moment_muB": [0.0, 0.0, 0.0, 2.0, 2.0, 2.0]}, {"minimum_eV": 0.71, "height_A": 0.53, "nearest_neighbours_A": {"S": [2.37, 2.42, 2.43, 2.54, 2.65], "Zr": [3.03, 3.3, 3.35]}}, {"hop": "climbed", "top_eV": 0.71, "images_height_A": [0.53, 0.53, 0.45, 0.43, 0.42, 0.41, 0.33, 0.17], "images_eV": [0.71, 0.71, 0.44, 0.27, 0.35, 0.33, 0.27, 0.24], "images_cell_moment_muB": [2.0, 2.0, 2.0, 2.0, 2.0, 2.0, 0.0, 0.0], "its_dips_relaxed": [{"minimum_eV": 0.27, "height_A": 0.75, "nearest_neighbours_A": {"S": [2.29, 2.31, 2.34, 2.41], "Zr": [2.83, 3.19, 3.43]}}]}, {"minimum_eV": 0.23, "height_A": 0.17, "nearest_neighbours_A": {"S": [2.28, 2.29, 2.3, 2.41], "Zr": [2.98, 3.01, 3.31, 3.53]}}, {"hop": "climbed", "top_eV": 1.02, "images_height_A": [0.17, 0.41, 0.43, 0.13, -0.54, -1.06, -1.33, -1.49, -2.32], "images_eV": [0.23, 0.33, 0.28, 0.64, 1.02, 0.87, 0.63, -0.13, -1.05], "images_cell_moment_muB": [2.0, 2.0, 2.0, 2.0, 2.0, 2.0, 0.0, 0.0, 0.0]}, {"minimum_eV": -1.05, "height_A": -2.32, "nearest_neighbours_A": {"S": [2.3, 2.32, 2.32], "Zr": [2.95, 3.06, 3.07]}}, {"hop": "climbed", "top_eV": 0.63, "images_height_A": [-2.32, -2.31, -2.64, -2.63, -2.62], "images_eV": [-1.05, -0.79, 0.63, 0.25, 0.14], "images_cell_moment_muB": [0.0, 0.0, 0.0, 0.0, 0.0]}, {"minimum_eV": 0.14, "height_A": -2.62, "nearest_neighbours_A": {"S": [2.36, 2.36, 2.38], "Zr": [2.69]}}, {"hop": "climbed", "top_eV": 0.87, "images_height_A": [-2.62, -2.63, -2.32, -2.02, -2.03], "images_eV": [0.14, 0.87, 0.1, -0.7, -0.8], "images_cell_moment_muB": [0.0, 0.0, 0.0, 0.0, 0.0]}, {"minimum_eV": -0.8, "height_A": -2.03, "nearest_neighbours_A": {"S": [2.31, 2.31, 2.31], "Zr": [2.97, 2.97, 2.97]}}], "crosses_this_far_from_the_axis_A": 2.9, "higher_paths_tops_eV": [1.72]}, "structures": {"about": "Cartesian positions in Å, from r²SCAN+rVV10, of the guest and of 24 of the sheet's atoms about its way.", "cell": [[14.714, 0.0, 0.0], [-7.357, 12.742, 0.0], [0.0, 0.0, 17.0]], "empty": ["Zr -2.12 1.22 -0.30", "S -1.79 -1.03 -1.42", "S -1.84 3.08 1.37", "S -3.85 2.22 -1.59", "Zr 1.88 -5.37 0.07", "Zr 0.00 -2.44 -0.30", "S 1.75 -3.13 1.37", "S 0.00 -4.44 -1.59", "Zr 2.12 1.22 -0.30", "S 3.59 0.05 1.37", "S 1.79 -1.03 -1.42", "S 1.84 3.08 1.37", "S 0.00 2.06 -1.42", "Zr 3.68 -2.12 0.01", "S 3.68 -4.26 -1.41", "S -5.50 -3.17 1.46", "Zr -5.59 1.06 0.07", "S -3.59 0.05 1.37", "S -5.53 -1.05 -1.41", "Zr -1.88 -5.37 0.07", "S 0.00 -6.36 1.52", "Zr -3.68 -2.12 0.01", "S -1.75 -3.13 1.37", "S -3.68 -4.26 -1.41"], "landing_from_above": ["Ti -1.38 -0.80 1.94", "Zr -1.87 1.05 -0.41", "S -1.95 -1.13 -1.77", "S -1.79 2.98 1.34", "S -3.82 2.17 -1.52", "Zr 1.81 -5.31 0.08", "Zr -0.03 -2.14 -0.41", "S 1.69 -3.04 1.34", "S -0.03 -4.39 -1.52", "Zr 1.99 1.15 -0.18", "S 3.56 0.01 1.44", "S 1.88 -1.01 -1.54", "S 1.79 3.08 1.44", "S 0.06 2.13 -1.54", "Zr 3.68 -2.14 0.02", "S 3.65 -4.26 -1.40", "S -5.46 -3.15 1.45", "Zr -5.49 1.04 0.04", "S -3.56 0.03 1.40", "S -5.59 -1.05 -1.45", "Zr -1.84 -5.28 0.04", "S 0.00 -6.32 1.54", "Zr -3.66 -2.11 -0.09", "S -1.75 -3.10 1.40", "S -3.70 -4.31 -1.45"], "landing_from_below": ["Ti 0.00 0.00 -2.14", "Zr -1.94 1.12 -0.20", "S -1.94 -1.12 -1.58", "S -1.84 3.10 1.42", "S -3.73 2.15 -1.52", "Zr 1.87 -5.31 0.05", "Zr 0.00 -2.25 -0.20", "S 1.76 -3.14 1.42", "S 0.00 -4.31 -1.52", "Zr 1.95 1.12 -0.20", "S 3.60 0.04 1.42", "S 1.94 -1.12 -1.58", "S 1.84 3.09 1.42", "S 0.00 2.24 -1.58", "Zr 3.66 -2.11 -0.01", "S 3.68 -4.28 -1.41", "S -5.49 -3.17 1.48", "Zr -5.53 1.04 0.05", "S -3.60 0.04 1.42", "S -5.55 -1.05 -1.41", "Zr -1.87 -5.31 0.05", "S 0.00 -6.35 1.49", "Zr -3.66 -2.11 -0.01", "S -1.76 -3.14 1.42", "S -3.69 -4.28 -1.41"], "top_of_the_path": ["Ti -1.38 -2.78 -0.10", "Zr -1.97 1.27 -0.29", "S -0.38 -0.77 -0.78", "S -1.80 3.15 1.22", "S -3.85 2.08 -1.53", "Zr 1.67 -5.36 0.09", "Zr 1.28 -2.65 -1.57", "S 1.55 -2.95 0.91", "S -0.35 -4.57 -1.40", "Zr 1.92 1.06 -0.78", "S 3.32 0.11 1.13", "S 2.71 -0.79 -2.33", "S 1.63 2.92 1.06", "S -0.12 2.26 -1.82", "Zr 3.79 -1.97 -0.16", "S 3.43 -4.19 -1.59", "S -5.94 -3.40 1.92", "Zr -5.58 1.03 0.22", "S -3.42 0.16 1.50", "S -5.38 -1.20 -0.96", "Zr -1.90 -5.56 0.49", "S 0.06 -6.46 1.75", "Zr -4.05 -2.23 0.97", "S -2.00 -3.34 2.05", "S -3.52 -3.92 -0.85"]}, "notes_on_the_results": {"doubts": ["The finer k-mesh moved r²SCAN+rVV10's barrier from 1.01 to 1.22 eV, so it probably depends on the cell's size too. On that mesh the guest leaves a band partly filled, which at this coverage costs an energy that a lone atom wouldn't pay."]}, "run_times": ["relaxation with r²SCAN+rVV10 in our DFT code (3 atoms): 7 s on 8 vCPUs (AMD EPYC).", "starting structures, relaxed by the learned potential PET-MAD-S 1.6 (47 atoms): 32 s on 4 vCPUs (AMD EPYC).", "r²SCAN+rVV10 relaxations in our DFT code, with searches for lower electronic states, 34 runs (47 to 48 atoms): 45 to 471 s each on 16 vCPUs (AMD EPYC, Intel Xeon).", "a search for resting places and paths, by the learned potential PET-MAD-S 1.6 (48 atoms): 2,049 s on 8 vCPUs (AMD EPYC).", "r²SCAN+rVV10 climbing elastic band in our DFT code, with a search for lower electronic states at its top, 10 runs (48 atoms): 296 to 1,598 s each on 16 vCPUs (AMD EPYC).", "single points in our DFT code, with searches for lower electronic states, by r²SCAN+rVV10, rev-vdW-DF2, RPBE, 5 runs (1 to 48 atoms): 275 to 495 s each on 16 vCPUs (AMD EPYC).", "HSE06+rVV10 single point in our DFT code, started from r²SCAN+rVV10's, with searches for lower electronic states, 4 runs (47 to 48 atoms): 21 to 27 s each on one H200.", "single points in our DFT code, with searches for lower electronic states, by r²SCAN+rVV10 (47 atoms): 69 s on 16 vCPUs (AMD EPYC).", "HSE06+rVV10 single point in our DFT code, started from r²SCAN+rVV10's, with searches for lower electronic states (1 atoms): 19 s on one H100.", "r²SCAN+rVV10 single points of the free atom in our DFT code, from 2 starts of its spin, with searches for lower electronic states (1 atoms): 223 s on 8 vCPUs (Intel Xeon).", "rev-vdW-DF2 single points of the free atom in our DFT code, from 2 starts of its spin, with searches for lower electronic states (1 atoms): 129 s on 8 vCPUs (Intel Xeon).", "RPBE single points of the free atom in our DFT code, from 2 starts of its spin, with searches for lower electronic states (1 atoms): 143 s on 8 vCPUs (Intel Xeon).", "HSE06+rVV10 single points of the free atom in our DFT code, from 2 starts of its spin, with searches for lower electronic states (1 atoms): 151 s on 8 vCPUs (AMD EPYC).", "r²SCAN+rVV10 relaxation of the solid metal in our DFT code (2 atoms): 10 s on 8 vCPUs (AMD EPYC)."]}